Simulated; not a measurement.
{"formula": "LaAl4", "space_group": "Imma", "property": "electric field gradients and quadrupole couplings", "method": {"name": "r²SCAN", "program": "dft", "known_error": "In our tests on 74 crystals, 83 quadrupole couplings of various elements lay typically 10% from the measured ones, and within 25% four times in five, though small ones can be far off."}, "notes": ["The gradients are for atoms at rest. Vzz is the tensor's principal value of largest size. A coupling is the size of eQVzz/h, for the isotope's tabulated quadrupole moment Q (Stone, IAEA, INDC(NDS)-0833, 2021). A site's number counts its element's sites in the structure's order."], "caution": "Some of these results are doubtful; see the notes after them.", "structure": {"cell": {"a": 4.485, "b": 6.694, "c": 13.903}, "sites": [["La", "4e", 0, 0.25, 0.3831], ["Al", "4a", 0, 0, 0], ["Al", "4e", 0, 0.25, 0.615], ["Al", "8h", 0, 0.0517, 0.8027]], "relaxed_in": "r²SCAN", "starting_structure": "a guess, made by putting other elements into a structure that a learned potential had relaxed, and scaling its cell"}, "values": {"sites": {"La": {"Vzz_1e21_V_per_m2": 0.79, "asymmetry": 0.85, "isotope": "139La", "quadrupole_coupling_size_MHz": 3.94, "highest_NQR_line_MHz": 0.778}, "Al1": {"Vzz_1e21_V_per_m2": -2.14, "asymmetry": 0.78, "Vzz_axis": "at 34° to its shortest bond (to Al)", "isotope": "27Al", "quadrupole_coupling_size_MHz": 7.59, "highest_NQR_line_MHz": 2.08}, "Al2": {"Vzz_1e21_V_per_m2": 0.62, "asymmetry": 0.52, "Vzz_axis": "along a", "isotope": "27Al", "quadrupole_coupling_size_MHz": 2.18, "highest_NQR_line_MHz": 0.624}, "Al3": {"Vzz_1e21_V_per_m2": -0.78, "asymmetry": 0.75, "Vzz_axis": "at 13° to its shortest bond (to Al)", "isotope": "27Al", "quadrupole_coupling_size_MHz": 2.75, "highest_NQR_line_MHz": 0.757}}}, "ground_state": {"method": "r²SCAN", "program": "dft", "energy_above_hull_meV_per_atom": 43, "magnetic_order": "none"}, "notes_on_the_results": {"notes": ["By Löwdin's projections, Al1's p orbital along the axis of Vzz holds 0.72 electrons, and the two across it 0.62 each on average; Al2's p orbital along the axis of Vzz holds 0.63 electrons, and the two across it 0.68 each on average; Al3's p orbital along the axis of Vzz holds 0.75 electrons, and the two across it 0.70 each on average. These counts move charge from anions to cations, so they compare only between sites with like neighbours, and to about 0.03 electron. In our tests an imbalance of under 0.2 electron followed the gradient poorly.", "At La, a coarser mesh of k-points may change the gradient by up to a quarter, or by 0.04 × 10²¹ V/m² where it is small.", "Where the asymmetry is near 1, Vzz's sign and axis say little.", "The remaining notes are on the crystal's structure and ground state.", "Another structure of this formula, one from the Materials Project in space group I4/mmm, lies 38 meV per atom below the crystal."]}, "run_times": {"this_property": ["r²SCAN single point with electric field gradients, 2 runs (10 atoms): 10 s (960 k-points) and 18 s (2,000 k-points) on 16 vCPUs.", "r²SCAN single point (10 atoms, 432 k-points): 30 s on 4 vCPUs (Intel Xeon).", "Together these used 9.5 vCPU-minutes."]}}